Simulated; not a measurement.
{"title": "Diffusion of Sb through Al₃Sc, by Al vacancies", "series": ["Guests in Al₃Sc, on the Al site", "Sb in intermetallic compounds, on a host atom's site"], "method": "Plane-wave PAW DFT in our DFT code, in a neutral periodic cell of the ideal crystal, of fixed size, at 0 K, with no zero-point energy or spin–orbit coupling. The learned potential PET-OMat-S 1.0 proposed starting structures, and gives none of the values. r²SCAN relaxed them with quicker settings: a 2×2×2 k-mesh, a smearing of 0.2 eV, coarser grids, larger cores for a host's late metals, and plane waves that fade out around 390 eV. r²SCAN's energies are single points at those structures, on a 6×6×6 mesh (interpolated from a coarser one) with that cutoff at 390 eV and a search for lower electronic and magnetic states, and are extrapolated from a smearing of 0.1 eV to none. PBEsol, RPBE and optB86b-vdW gave single points on the coarse mesh, with spin only where r²SCAN has moments and with those structures stretched to each one's own lattice, and take r²SCAN's correction for the mesh.", "search": "The potential found 8 forms and tried 29 paths between them. r²SCAN then made 8 relaxations, screened the saddles that could matter by single points, and made 4 climbing-image elastic bands, from bent starts. No saddle's vibrations were calculated. The search allows one vacancy, within 5.3 Å of the guest, and at most one host atom on a wrong site, so it leaves out clusters of vacancies. This is diffusion through the perfect lattice, while in a real film grain boundaries are often much faster.", "definitions": "The migration barrier is the highest saddle of the lowest path found on which the guest can travel without end, over the defect's lowest form. The pair has to travel as a whole, so the vacancy must also get round the guest, or leave it and come back. A binding energy is positive where the two attract. The activation energies are the highest saddle over the lone guest on its site, with and without the cost of making the vacancy, and hold at low temperature while few guests are paired. But where a vacancy costs less than the binding energy, most guests on these sites are paired in equilibrium, so the one with equilibrium vacancies counts from the pair, and equals the migration barrier. Clusters aren't allowed for. A guest that prefers another sort of site has to pay that difference too. A removed host atom goes to a reservoir at either of two limits. Each is where the host meets that pure element (face-centred cubic Al; hexagonal close-packed Sc) or, if that comes first, where the other element's vacancies cost nothing. Each method has its own limits, which are named as in r²SCAN. These are outer bounds, which ignore antisites, the host's other compounds and any that the guest would form. A relaxation volume is by how much the defect would swell a free crystal, and directions are on the conventional cell's three axes.", "known_errors": "Against measurements, the main method's activation energies with equilibrium vacancies, taken at a pure element's chemical potential or midway between the two and not at these records' narrower limits, were 51% off on average (2.25 eV, and at worst 101% too high, for Mo in MoSi₂) for 10 cases in TiC, ZrC, NbC, NiAl, MoSi₂, TiSi₂, CoSi₂ and TiN, and 9 were too high. That misses our mark for the values. The other functionals erred alike. The cell's size and the search's limits explain a part. The rest, which wasn't tested, is probably that real samples are off stoichiometry, and diffuse by clusters of defects or along boundaries. So diffusion in a real film may be many decades faster. The barrier wasn't checked apart from the other terms. In tests, a final mesh 1.6 times as dense moved 9 barriers by 0.01 eV on average (0.4% of their size, and 0.03 eV at most), and 21 vacancies' formation energies by 0.03 eV on average (1.4% of their size, and 0.13 eV at most). Cells of twice the size moved 14 barriers by 0.09 eV on average (3.0% of their size, and 0.39 eV at most), and 12 vacancies' formation energies by 0.07 eV on average (2.3% of their size, and 0.29 eV at most). VASP in our DFT code's place moved 7 barriers by 0.01 eV on average (0.3% of their size, and 0.02 eV at most), and 4 vacancies' formation energies by 0.01 eV on average (0.3% of their size, and 0.02 eV at most). The search can miss a lower path or form. Of 53 routes that a test searched again, twice as hard and with other potentials, 4 ended with a saddle or a resting form over 0.1 eV lower, and 2 with one that much higher, by up to 23% of the barrier. Binding energies are less sure in proportion. The denser mesh moved 7 of them by 0.03 eV on average (9% of their size, and 0.06 eV at most), and the larger cells moved 10 by 0.04 eV (10%, and 0.14 eV at most).", "host": {"name": "Al₃Sc", "structure": "Cu₃Au type", "space_group": "Pm-3m (221)", "r²SCAN lattice constants, Å": [4.087, 4.087, 4.087], "r²SCAN bulk modulus, GPa": 94, "supercell": "108 sites, at least 12.26 Å from their images", "formation energy, eV per atom": {"r²SCAN": -0.49, "PBEsol": -0.47, "RPBE": -0.44, "optB86b-vdW": -0.48}, "r²SCAN mean Bader charges, e": {"Al": -0.42, "Sc": 1.25}, "r²SCAN chemical potentials, in eV from the pure elements'": {"Al-rich": {"Al": 0.0, "Sc": -1.97}, "Sc-rich": {"Al": -0.66, "Sc": 0.0}}}, "values": {"migration barrier, eV": {"r²SCAN": 1.23, "PBEsol": 1.15, "RPBE": 1.06, "optB86b-vdW": 1.09}, "vacancy's formation energy, eV": {"against pure Al": {"r²SCAN": 1.51, "PBEsol": 1.57, "RPBE": 1.35, "optB86b-vdW": 1.45}, "Al-rich": {"r²SCAN": 1.51, "PBEsol": 1.57, "RPBE": 1.35, "optB86b-vdW": 1.45}, "Sc-rich": {"r²SCAN": 0.86, "PBEsol": 0.94, "RPBE": 0.76, "optB86b-vdW": 0.81}}, "activation energy with equilibrium vacancies, eV": {"Al-rich": {"r²SCAN": 2.23, "PBEsol": 2.25, "RPBE": 1.95, "optB86b-vdW": 2.07}, "Sc-rich": {"r²SCAN": 1.58, "PBEsol": 1.62, "RPBE": 1.37, "optB86b-vdW": 1.43}}, "binding energy of the lowest pair, eV": {"r²SCAN": 0.51, "PBEsol": 0.47, "RPBE": 0.46, "optB86b-vdW": 0.47}, "activation energy at a fixed concentration of vacancies, eV": {"r²SCAN": 0.72, "PBEsol": 0.68, "RPBE": 0.6, "optB86b-vdW": 0.62}, "r²SCAN binding energy of a pair 5.01 Å apart, partly with the quicker settings, eV": 0.09, "the path's highest hop that moves the guest": {"in which": "the guest moves 2.64 Å", "its top over the lowest pair, eV": {"r²SCAN": 1.03, "PBEsol": 0.99, "RPBE": 0.87, "optB86b-vdW": 0.93}}, "directions": "That barrier is for travel in all three dimensions.", "agreement": "r²SCAN, PBEsol, RPBE and optB86b-vdW put the migration barrier from 1.06 to 1.23 eV, a spread of 14% of r²SCAN's value."}, "rates": {"about": "Each is log₁₀ of a rate in s⁻¹, as ν exp(−E/kT) with that functional's energy. ν is 5.3 THz, the frequency in a sine-shaped well of the limiting hop's r²SCAN height, length and mass. That leaves out the entropy and the number of equivalent hops, which can add two or more decades, and an error of 0.1 eV is 0.75 decades at 400 °C.", "one pair's passages over the highest saddle": {"100 °C": {"r²SCAN": -3.9, "PBEsol": -2.8, "RPBE": -1.5, "optB86b-vdW": -2.0}, "400 °C": {"r²SCAN": 3.5, "PBEsol": 4.1, "RPBE": 4.8, "optB86b-vdW": 4.6}, "800 °C": {"r²SCAN": 7.0, "PBEsol": 7.3, "RPBE": 7.8, "optB86b-vdW": 7.6}}}, "the lowest form, in r²SCAN": {"form": "The guest is on a site of Al, 0.13 Å from its centre. Empty site: Al (2.8 Å from the guest).", "guest's nearest atoms' distances, Å": {"Sc": [2.86, 2.86, 2.92, 2.93], "Al": [2.92, 2.92, 2.98, 3.01, 3.05, 3.05, 3.09]}, "guest's Bader charge, e": -1.51, "guest's Bader volume, Å³": 31.0, "guest's moment, μB": 0.0, "relaxation volume, Å³": 5.8, "atoms around the guest (x y z from it, Å)": "Sc 2.06 -1.98 -0.13; Sc -2.06 -1.98 -0.13; Al -2.12 0.06 2.01; Al 2.12 0.06 2.01; Sc 2.03 2.10 -0.11; Sc -2.03 2.10 -0.11; Al 0.00 2.21 2.00; Al 0.00 -2.06 -2.20; Al -2.11 0.06 -2.20; Al 2.10 0.06 -2.20; Al 0.00 2.16 -2.20"}, "the highest saddle, in r²SCAN": {"on a hop in which": "an atom of Al moves 2.8 Å", "that atom's nearest atoms' distances, Å": {"Al": [2.59, 2.6, 3.17, 3.23, 3.36], "Sc": [2.72, 2.72], "Sb": [2.99]}, "guest's nearest atoms' distances, Å": {"Sc": [2.87, 2.87, 2.9, 2.9], "Al": [2.95, 2.99, 2.99, 3.0, 3.0, 3.01, 3.08, 3.08]}, "guest's Bader charge, e": -1.54, "guest's Bader volume, Å³": 29.6, "guest's moment, μB": 0.0, "relaxation volume, Å³": 10.1, "atoms around the guest (x y z from it, Å)": "Sc -2.04 -2.02 -0.01; Sc 2.04 -2.02 -0.01; Sc 2.05 2.05 -0.03; Sc -2.05 2.05 -0.03; Al 0.00 2.08 2.09; Al 0.00 -2.11 -2.11; Al 0.00 -1.00 2.82; Al -2.12 0.01 -2.12; Al 2.12 0.01 -2.12; Al 0.00 2.13 -2.13; Al -2.26 0.03 2.08; Al 2.27 0.03 2.08"}, "path": {"about": "Energies here are r²SCAN's with the quicker settings, over form A, which is the lowest with the final ones. These hops can be repeated without end, and each round advances the guest by 2.36 Å along [1 1 -1] on average.", "forms": {"A": {"energy, eV": 0.0, "form": "The guest is on a site of Al, 0.13 Å from its centre. Empty site: Al (2.8 Å from the guest)."}, "B": {"energy, eV": 0.44, "form": "The guest is on a site of Al, 0.03 Å from its centre. Empty site: Al (4.1 Å from the guest)."}, "C": {"energy, eV": 0.41, "form": "The guest is on a site of Al, 0.06 Å from its centre. Empty site: Al (4.1 Å from the guest)."}}, "hops": [{"from": "A", "to": "B", "in which": "an atom of Al moves 2.83 Å", "top, eV": 1.2}, {"from": "B", "to": "A", "in which": "an atom of Al moves 2.83 Å", "top, eV": 1.2}, {"from": "A", "to": "C", "in which": "an atom of Al moves 2.8 Å", "top, eV": 1.21}, {"from": "C", "to": "A", "in which": "an atom of Al moves 2.8 Å", "top, eV": 1.21}, {"from": "A", "to": "A", "in which": "the guest moves 2.64 Å", "top, eV": 0.97}]}, "run_times": ["r²SCAN relaxation of the perfect supercell, in our DFT code (108 atoms): 33 s on 16 vCPUs (AMD EPYC).", "r²SCAN single points at the full cutoff, on the fine mesh with a search for lower electronic states, and on the coarse mesh, in our DFT code, 2 runs (107 to 108 atoms): 407 to 453 s each on 16 vCPUs (AMD EPYC).", "single points in PBEsol, RPBE, optB86b-vdW, in our DFT code, 2 runs (107 to 108 atoms): 71 to 81 s each on 8 vCPUs (AMD EPYC).", "relaxations of a reference crystal or molecule in each functional, in our DFT code, 8 runs (1 to 6 atoms): 5 to 56 s each on 8 vCPUs (AMD EPYC, Intel Xeon).", "a search for forms and paths with the learned potential PET-OMat-S 1.0, which only proposes structures (107 atoms): 298 s on 8 vCPUs (AMD EPYC).", "a stretch of the search for the lowest path, which is many r²SCAN relaxations and elastic bands, in our DFT code (107 atoms): 48 s on one H100.", "r²SCAN single points at the full cutoff, on the fine mesh with a search for lower electronic states, and on the coarse mesh, in our DFT code, 5 runs (107 to 108 atoms): 22 to 25 s each on one H100.", "single points in PBEsol, RPBE, optB86b-vdW, in our DFT code, 2 runs (107 to 108 atoms): 9 to 31 s each on one H100.", "a search for single sites' forms with the learned potential PET-OMat-S 1.0, which only proposes structures, 2 runs (107 to 108 atoms): 56 to 114 s each on 4 vCPUs (Intel Xeon).", "r²SCAN relaxations of one site, in our DFT code, 2 runs (107 to 108 atoms): 59 to 89 s each on 8 vCPUs (AMD EPYC, Intel Xeon 6975P-C)."]}